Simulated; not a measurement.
{"formula": "NaTlLaCl5", "space_group": "C2/c", "property": "Bader charges", "method": {"name": "r²SCAN+rVV10, with Bader's analysis of the density", "program": "our DFT code", "known_error": "In our tests on over 100 crystals, our DFT code's and VASP's mean charges of an element differed by 0.01 e in the median, and by about 0.3 e at most, in perchlorates, where our DFT code's match a calculation with all the electrons."}, "notes": ["A Bader charge is not an oxidation state: in a salt it's usually smaller, and in an alloy it also counts how the atoms share the space.", "Our own script averages the atoms' charges, and gives any maximum of the density on a bond between two like atoms of a non-metal or metalloid to those atoms.", "The values leave out spin–orbit coupling.", "The remaining notes are on the crystal's structure and ground state.", "Without spin–orbit coupling, the gap in r²SCAN+rVV10 of a halide of Tl or Pb is typically about 10% too narrow.", "With spin–orbit coupling a gap in r²SCAN+rVV10 is usually too narrow, so it needn't be nearer the real one than the gap without."], "values": {"mean_charges_e": {"Na": 0.88, "Tl": 0.78, "La": 2.13, "Cl": -0.76}, "mean_basin_volumes_Å3": {"Na": 10.1, "Tl": 33.9, "La": 20.8, "Cl": 36.5}}, "structure": {"cell": {"a": 8.535, "b": 12.588, "c": 9.8, "beta": 105.25}, "sites": [["Na", "4e", 0, 0.3278, 0.25], ["Tl", "4e", 0, 0.6299, 0.25], ["La", "4a", 0, 0, 0], ["Cl", "4e", 0, 0.8896, 0.25], ["Cl", "8f", 0.138, 0.1861, 0.1243], ["Cl", "8f", 0.1821, 0.4325, 0.4736]], "relaxed_in": "r²SCAN+rVV10", "starting_structure": "a calculated one from the Alexandria database"}, "ground_state": {"method": "r²SCAN+rVV10", "program": "our DFT code", "energy_above_hull_meV_per_atom": 125, "magnetic_order": "none"}, "notes_on_the_results": {"notes": ["The basins leave out 3% of the cell, where the density is under 0.001 electrons per bohr³."]}, "run_times": {"this_property": ["Our DFT code, r²SCAN+rVV10 single point with Bader charges (16 atoms, 84 k-points): 20 s on 16 vCPUs (Intel Xeon)."]}}